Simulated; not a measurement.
{"formula": "CeAu2Cd", "space_group": "Fm-3m", "property": "plasma frequency and Fermi velocity", "method": {"name": "r²SCAN", "program": "The DFT code and BoltzTraP2 26.3.1", "known_error": "In our tests on 28 metals, its plasma frequencies missed the measured ones by 13% in the median and were mostly too high, most of all in the magnets Fe and FeSn, at 1.7 and 2.6 times the measured."}, "notes": ["BoltzTraP2 interpolated the bands from 195 irreducible k-points. The sums over the Fermi surface are at 300 K, without spin–orbit coupling. The plasma frequency is Drude's, unscreened. All electrons are taken to have one mean free path λ, which isn't calculated. Correlations that make electrons heavier are left out.", "These are the figures of the magnetic order that is given, and can change much with that order.", "Where Ce's 4f states lie at the Fermi level, their correlation can make the real velocity and plasma frequency far lower.", "The remaining notes are on the crystal's structure and ground state.", "r²SCAN leaves the 4f electron of trivalent Ce at the Fermi level, which can make an insulator a metal. A partly filled 4f shell has several states in r²SCAN, and a calculation can end in one that is up to 0.1 eV per atom above the lowest.", "r²SCAN can give a metal moments that are too large, or that the real one lacks, and can choose the wrong order."], "caution": "The crystal's structure or ground state is in some doubt; see the notes after the results.", "values": {"plasma_frequency_eV": 5.51, "rms_fermi_velocity_1e5_m_per_s": 5.62, "resistivity_times_mean_free_path_1e-16_ohm_m2": 10.2, "spin_polarisation_of_current_percent": -21}, "structure": {"cell": {"a": 7.113}, "sites": [["Ce", "4a", 0, 0, 0], ["Au", "8c", 0.25, 0.25, 0.25], ["Cd", "4b", 0.5, 0.5, 0.5]], "relaxed_in": "r²SCAN", "starting_structure": "a calculated one from the Open Quantum Materials Database"}, "ground_state": {"method": "r²SCAN", "program": "dft", "energy_above_hull_meV_per_atom": 7, "magnetic_order": "ferromagnetic", "kind_of_order_is_decided_in_this_method": false}, "notes_on_the_results": {"notes": ["The mean plasma frequency is 3.47 eV for the majority spin and 4.29 eV for the minority spin, which add in squares. In these sums the two spins have 0.48 and 0.35 states per eV and atom, with root-mean-square velocities of 4.66 and 6.70 × 10⁵ m/s. With one relaxation time, the current's spin polarisation is 21%, in favour of the minority spin.", "The remaining notes are on the crystal's structure and ground state.", "The magnetic order is undecided, since the lowest states are too close to rank with confidence."]}, "run_times": {"this_property": ["r²SCAN single point with band energies, 2 runs (4 atoms, 14×14×14 k-mesh, spin-polarised): 83 s (bands at 35 k-points) and 2.4 min (bands at 84 k-points) on 4 vCPUs (Intel Xeon).", "r²SCAN single point with band energies, 3 runs (4 atoms, 14×14×14 k-mesh, spin-polarised): from 29 s to 51 s (both of those: bands at 320 k-points) on 16 vCPUs (Intel Xeon), summing to 1.8 min.", "BoltzTraP2, band interpolation and Boltzmann transport, 3 runs (4 atoms, 10 bands): from 28 s (35 irreducible k-points) to 30 s (84 irreducible k-points) on 4 vCPUs (AMD EPYC), summing to 86 s.", "Together these used 50 vCPU-minutes."]}}